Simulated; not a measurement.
{"formula": "C4H3Cl4O4Rb", "space_group": "P-1", "property": "Bader charges", "method": {"name": "r²SCAN+rVV10, with Bader's analysis of the density", "program": "our DFT code", "known_error": "In our tests on over 100 crystals, our DFT code's and VASP's mean charges of an element differed by 0.01 e in the median, and by about 0.3 e at most, in perchlorates, where our DFT code's match a calculation with all the electrons."}, "notes": ["Sites are numbered by element in the order of the structure's list, and are given only where an element's atoms differ by 0.05 e or more.", "A Bader charge is not an oxidation state: in a salt it's usually smaller, and in an alloy it also counts how the atoms share the space.", "Our own script averages the atoms' charges, and gives any maximum of the density on a bond between two like atoms of a non-metal or metalloid to those atoms.", "The remaining notes are on the crystal's structure and ground state.", "The gap in r²SCAN+rVV10 is typically 20 to 30% too narrow, by our tests."], "caution": "The crystal's structure or ground state is in some doubt; see the notes after the results.", "values": {"mean_charges_e": {"Rb": 0.9, "H": 0.32, "C": 1.01, "O": -1.26, "Cl": -0.22}, "charges_of_unlike_sites_e": {"H1": 0.16, "H2": 0.66, "H3": 0.15, "C1": 1.78, "C2": 0.24, "C3": 0.22, "C4": 1.81}, "mean_basin_volumes_Å3": {"Rb": 25.4, "H": 3.8, "C": 5.8, "O": 16.3, "Cl": 29.3}}, "structure": {"cell": {"a": 6.25, "b": 7.206, "c": 11.332, "alpha": 85.67, "beta": 74.91, "gamma": 80.8}, "sites": [["Rb", "2i", 0.2196, 0.2351, 0.4581], ["H", "2i", 0.1534, 0.067, 0.831], ["H", "2i", 0.298, 0.6796, 0.5662], ["H", "2i", 0.2875, 0.87, 0.204], ["C", "2i", 0.1897, 0.8629, 0.695], ["C", "2i", 0.1961, 0.9157, 0.8216], ["C", "2i", 0.3342, 0.7299, 0.2404], ["C", "2i", 0.3645, 0.7432, 0.3701], ["O", "2i", 0.0571, 0.9594, 0.6445], ["O", "2i", 0.2708, 0.6329, 0.4537], ["O", "2i", 0.3198, 0.7109, 0.6532], ["O", "2i", 0.4782, 0.8626, 0.3824], ["Cl", "2i", 0.025, 0.1913, 0.0757], ["Cl", "2i", 0.1203, 0.5956, 0.2351], ["Cl", "2i", 0.4532, 0.8434, 0.8602], ["Cl", "2i", 0.4037, 0.3635, 0.8564]], "relaxed_in": "r²SCAN+rVV10", "starting_structure": "a measured one from the Crystallography Open Database"}, "ground_state": {"method": "r²SCAN+rVV10", "program": "our DFT code", "energy_above_hull_meV_per_atom": 183, "magnetic_order": "none"}, "notes_on_the_results": {"notes": ["The remaining notes are on the crystal's structure and ground state.", "The crystal's relaxation moved far from the starting structure.", "Its volume ends 8% smaller than in the measured structure from which it began. The calculation leaves out thermal and zero-point expansion."]}, "run_times": {"this_property": ["Our DFT code, r²SCAN+rVV10 single point with Bader charges (32 atoms, 90 k-points): 32 s on 16 vCPUs (AMD EPYC)."]}}